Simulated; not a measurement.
{"formula": "TiMoCu", "space_group": "P4/nmm", "property": "surface energy and work function", "of": {"face": "(0 0 1)", "terminations": ["Cu, with Cu at 1.26 Å beneath it as cut", "Ti, with Mo at 1.61 Å beneath it as cut"]}, "method": {"name": "r²SCAN on a slab", "program": "dft", "known_error": "In our r²SCAN tests, work functions were 0.2 eV too low on average and up to 0.7 (37 faces of 16 crystals), and five elements' mean surface energies within 21% of measurement; compounds' are untested."}, "notes": ["The surface stress is rough: in our test on one face of a metal, it went from 0.8 to 1.9 N/m with the mesh and the thickness.", "The cut breaks 50.8 Ti–Cu (2.63 to 2.68 Å) and 10.2 Mo–Cu (3.02 Å) bonds per nm², for the two new faces together.", "The slab's two sides differ, so its energy and stress are their means, and any pair of numbers is in the order of the terminations.", "The slab is bare and stoichiometric. A learned potential (PET-OMat) chose its cut and starting positions, from which r²SCAN relaxed it, with its middle held. A reconstruction may have been missed, and no other thickness was tried."], "structure": {"origin_choice": 2, "cell": {"a": 3.137, "c": 8.828}, "sites": [["Ti", "2c", 0.25, 0.25, 0.232], ["Mo", "2c", 0.25, 0.25, 0.586], ["Cu", "2c", 0.25, 0.25, 0.9286]], "relaxed_in": "r²SCAN", "starting_structure": "a guess, made by putting other elements into another crystal's structure, and relaxing or resizing it with learned potentials", "slab": {"atoms": 12, "thickness_A": 17.7, "surface_cell": {"a": 3.14, "b": 3.14, "gamma": 90.0}}}, "values": {"mean_surface_energy_J_per_m2": 2.17, "work_function_eV": [3.73, 3.39], "mean_tensile_surface_stress_averaged_over_directions_N_per_m": 1.4, "outer_atoms_move_out_from_slab_middle_A": [{"Cu": -0.15}, {"Ti": -0.06}]}, "ground_state": {"method": "r²SCAN", "program": "dft", "energy_above_hull_meV_per_atom": 0, "magnetic_order": "none"}, "run_times": {"this_property": ["The learned potential PET-OMat, first guess at the structure, which DFT may not use (6 atoms): 8 s on 4 vCPUs (AMD EPYC).", "The learned potential PET-OMat, screening and relaxations of candidate slabs, 3 runs (at most 112 atoms): from 29 s (1 face) to 2.8 min (13 faces) on 16 vCPUs (AMD EPYC), summing to 4.0 min.", "r²SCAN relaxation in a fixed cell, 4 runs (cell with vacuum): from 19 s (12 atoms, 144 k-points, 5 steps) to 3.8 min (60 atoms, 36 k-points, 5 steps) on 16 vCPUs (Intel Xeon), summing to 6.5 min.", "r²SCAN single point, 4 runs: from 32 s (6 atoms, 2,592 k-points) to 65 s (12 atoms, 324 k-points, cell with vacuum) on 4 vCPUs (Intel Xeon), summing to 3.3 min.", "r²SCAN single point, 4 runs: from 30 s (12 atoms, 1,512 k-points) to 3.3 min (60 atoms, 72 k-points, cell with vacuum) on 16 vCPUs (Intel Xeon), summing to 6.6 min.", "Together these used 4.8 vCPU-hours.", "These runs were for 4 cuts of its faces together."]}}